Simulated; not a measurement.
{"formula": "Na5WO4N", "space_group": "Cmc2_1", "property": "Seebeck coefficient against doping and temperature", "of": {"carriers": "electrons"}, "method": {"name": "Boltzmann equation at a constant relaxation time, on r²SCAN's bands with spin–orbit coupling", "program": "The DFT code and BoltzTraP2 26.3.1", "known_error": "In our only tests with gaps over 1 eV in r²SCAN, on three oxides and TiCoSb, whose gaps reach 2.2 eV, it fell short of all 14 measured coefficients, typically by a third. Our checks add no k-points between the lines that a note describes, so a value can occasionally be off by several times what they show, above all where many bands cross near an edge, as in a supercell."}, "notes": ["Each mass is that of one parabolic band with as many electrons and the same conductivity or Seebeck coefficient.", "The values without an axis are for grains of all orientations side by side.", "While one sign of carrier conducts, the coefficient depends on how the relaxation time changes with energy, and not on its length. The second set of values has scattering in proportion to the density of states, which in doped crystals missed measurements by more, nearly always falling short, and sometimes had the wrong sign.", "The highest power factor is sought among the dopings of 10¹⁷ to 10²¹ per cm³ that give the coefficient the carriers' own sign, and leave the Fermi level within 0.5 eV of the gap.", "Doping only moves the Fermi level in the static crystal's bands, which is crude at 10²¹ per cm³. Phonon drag and polarons are left out, and whether the crystal can be so doped or so heated isn't calculated.", "The remaining notes are on the crystal's structure and ground state.", "In a wide-gap oxide of Ti, V, Nb, Ta, Mo or W, the gap in r²SCAN is typically 0 to 15% below the measured edge of absorption, by our tests."], "values": {"net_doping_per_cm3": [1e+18, 1e+19, 1e+20, 1e+21], "seebeck_coefficient_microvolt_per_K": {"300 K": [-623, -426, -236, -86], "600 K": [-719, -521, -325, -139], "900 K": [-766, -567, -370, -175]}, "seebeck_coefficient_with_scattering_by_density_of_states_microvolt_per_K": {"300 K": [-554, -357, -167, -17], "600 K": [-654, -456, -260, -82], "900 K": [-738, -539, -343, -169]}, "seebeck_coefficient_by_axis_microvolt_per_K": {"a": {"300 K": [-621, -424, -234, -84], "600 K": [-716, -517, -321, -134], "900 K": [-759, -561, -363, -168]}, "b": {"300 K": [-645, -448, -259, -98], "600 K": [-736, -538, -341, -152], "900 K": [-788, -590, -392, -200]}, "c": {"300 K": [-620, -422, -233, -85], "600 K": [-718, -520, -324, -140], "900 K": [-765, -567, -369, -175]}}, "conductivity_over_relaxation_time_1e18_per_ohm_m_s": {"300 K": [0.012, 0.12, 1.2, 8.8], "600 K": [0.0076, 0.076, 0.74, 5.8], "900 K": [0.0049, 0.049, 0.48, 4.1]}, "conductivity_over_relaxation_time_by_axis_1e18_per_ohm_m_s": {"a": {"300 K": [0.016, 0.16, 1.5, 11], "600 K": [0.0099, 0.099, 0.96, 7.5], "900 K": [0.0063, 0.062, 0.61, 5.1]}, "b": {"300 K": [0.0037, 0.037, 0.37, 3.4], "600 K": [0.0027, 0.027, 0.27, 2.3], "900 K": [0.0019, 0.019, 0.19, 1.7]}, "c": {"300 K": [0.016, 0.16, 1.6, 12], "600 K": [0.01, 0.1, 0.99, 7.7], "900 K": [0.0066, 0.066, 0.64, 5.4]}}, "fermi_level_above_the_conduction_band_bottom_eV": {"300 K": [-0.12, -0.06, 0.0, 0.1], "600 K": [-0.32, -0.2, -0.08, 0.06], "900 K": [-0.54, -0.36, -0.19, 0.01]}, "conductivity_mass_in_electron_masses": {"300 K": [2.3, 2.3, 2.4, 3.2], "600 K": [3.7, 3.7, 3.8, 4.8], "900 K": [5.7, 5.7, 5.8, 6.9]}, "seebeck_mass_in_electron_masses": {"300 K": [2.7, 2.7, 2.8, 3.0], "600 K": [2.9, 2.9, 2.9, 2.7], "900 K": [2.7, 2.7, 2.7, 2.6]}, "highest_power_factor_over_relaxation_time_1e10_W_per_m_K2_s": {"300 K": 8.1, "600 K": 12, "900 K": 13}, "doping_at_that_power_factor_per_cm3": {"300 K": 4e+20, "600 K": 6e+20, "900 K": 8e+20}, "seebeck_coefficient_at_that_power_factor_microvolt_per_K": {"300 K": -144, "600 K": -183, "900 K": -194}, "gap_of_these_bands_eV": 3.71}, "structure": {"cell": {"a": 9.808, "b": 5.758, "c": 10.557}, "sites": [["Na", "4a", 0, 0.0878, 0], ["Na", "8b", 0.1848, 0.1511, 0.2308], ["Na", "8b", 0.1919, 0.4816, 0.4799], ["W", "4a", 0, 0.2906, 0.7156], ["O", "8b", 0.1354, 0.2221, 0.8459], ["O", "8b", 0.1366, 0.1691, 0.6012], ["N", "4a", 0, 0.4057, 0.1859]], "relaxed_in": "r²SCAN", "starting_structure": "a calculated one from the Materials Project"}, "ground_state": {"method": "r²SCAN", "program": "dft", "energy_above_hull_meV_per_atom": 0, "magnetic_order": "none"}, "notes_on_the_results": {"notes": ["The bands have a gap of 3.71 eV, against a gap of 3.72 eV without spin–orbit coupling.", "Within 0.3 eV of their bottom, the conduction bands have minima at the zone-boundary point k = (1, 0, 0) (one valley), at Γ (one valley, 0.06 eV higher) and at Γ (one valley, 0.16 eV higher). Here k is in the reciprocal axes of the conventional cell. Valleys with a barrier of under 15 meV between them count as one. Where two bands cross, the interpolation can make the crossing look like a valley.", "The sums count the calculated bands' states within 1.2 eV of the band edges, with BoltzTraP2's limit on the Fermi function's argument (fd._FD_XMAX) set to 60. For the second set, our script finds the mean squared velocity at each energy in bins of 0.005 meV, on up to eight randomly shifted k-meshes.", "BoltzTraP2 interpolated the bands from 238 k-points that symmetry leaves distinct, and misses further points near the edges by about 1 meV. The crystal's lattice planes lie up to 10.6 Å apart, so each k-point near a band edge was put on a line of 12 across the zone, at right angles to those planes. As a check, the sums were repeated with lines of half as many, and with a Fourier series that is smoother from one line to the next, each time with other random shifts. That changes the given tables of Seebeck coefficients and conductivities by 3% or less, with a coefficient's size taken as at least 86 μV/K and at most 500."]}, "run_times": {"this_property": ["r²SCAN+SOC single point with band energies, 2 runs (22 atoms, 32 k-points): 33 s (bands at 32 k-points) and 86 s (bands at 76 k-points) on 16 vCPUs (Intel Xeon).", "r²SCAN+SOC single point with band energies (22 atoms, 32 k-points, bands at 168 k-points): 2.0 min on 16 vCPUs (Intel Xeon).", "BoltzTraP2, band interpolation and Boltzmann transport, 3 runs (22 atoms, 36 bands): from 26 s (127 irreducible k-points) to 35 s (238 irreducible k-points) on 4 vCPUs (AMD EPYC), summing to 95 s.", "BoltzTraP2, band interpolation and search for valleys (22 atoms, 36 bands, 76 irreducible k-points): 2 s on 4 vCPUs (AMD EPYC).", "Together these used 70 vCPU-minutes."]}}